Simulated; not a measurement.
{"formula": "Ba6Mn5O16", "space_group": "Cmce", "property": "band gap and magnetic moments under pressure", "method": {"name": "r²SCAN+U (U = 1.7 eV on Mn), from cells of slightly less and more volume with the shape and atoms relaxed, at 0 K", "program": "dft", "known_error": "In our tests of r²SCAN on nine mostly stiff crystals without moments, the gap's dE/d ln V was on average 1.0 eV from the measured one and its dE/dP 7 meV per GPa, though a soft crystal's error per GPa can be many times that, and those tests say nothing of a magnet's slopes."}, "notes": ["The remaining notes are on the crystal's structure and ground state.", "In our tests on oxides, the gap in r²SCAN with a U missed measured ones by 0.5 eV on average, and was about as often too wide as too narrow.", "r²SCAN+U can choose the wrong magnetic order, or give one to a crystal that really has none."], "caution": "Some of these results are doubtful; see the notes after them.", "structure": {"cell": {"a": 5.716, "b": 13.167, "c": 20.071}, "sites": [["Ba", "8f", 0, 0.0838, 0.322], ["Ba", "8f", 0, 0.1239, 0.8363], ["Ba", "8f", 0, 0.1452, 0.5222], ["Mn", "4a", 0, 0, 0], ["Mn", "8f", 0, 0.121, 0.0928], ["Mn", "8f", 0, 0.2543, 0.6885], ["O", "8e", 0.25, 0.2399, 0.25], ["O", "8f", 0, 0.0891, 0.1841], ["O", "8f", 0, 0.1169, 0.684], ["O", "8f", 0, 0.1451, 0.9984], ["O", "16g", 0.2164, 0.2241, 0.1151], ["O", "16g", 0.2232, 0.0183, 0.069]], "relaxed_in": "r²SCAN+U (U = 1.7 eV on Mn)", "starting_structure": "a measured one from the Crystallography Open Database"}, "values": {"gap_slope_with_pressure_meV_per_GPa": null, "gap_slope_with_log_volume_eV": null, "least_direct_gap_slope_with_log_volume_eV": -0.54, "log_moment_slope_with_log_volume": 0.33, "hydrostatic_bulk_modulus_GPa": 99.4}, "ground_state": {"method": "r²SCAN+U", "program": "dft", "energy_above_hull_meV_per_atom": 0, "band_gap_eV": 2.49, "magnetic_order": "antiferromagnetic"}, "notes_on_the_results": {"notes": ["With 2% less and more volume (steps of 0.02 in ln V), and the shape and atoms relaxed, in the same magnetic order, the pressure changes by +2.09 and −1.88 GPa, which is a bulk modulus of 99.4 GPa. Each 1% of volume changes a by 0.33%, b by 0.22% and c by 0.45%.", "The r²SCAN+U gap changes by +12 meV when squeezed and by −23 meV when stretched. Those make no single slope, as the bottom of the conduction bands moves to another k-point when stretched. The squeezed side alone gives a dE/d ln V of −0.58 eV and the stretched side −1.13, and neither counts as a result.", "The least direct gap changes by +12 meV when squeezed and by −10 meV when stretched, so its dE/d ln V is −0.54 eV and its dE/dP is 5.4 meV per GPa.", "The integral of the spin density's size, which is 0.60 μB per atom, changes by −0.65% when squeezed and by +0.65% when stretched, so d ln m/d ln V is 0.33.", "A slope of under 1 eV in the volume is within the method's error, so even its sign is unsure.", "The remaining notes are on the crystal's structure and ground state.", "In rougher runs, whose k-points may differ, another magnetic order lies only 1.4 meV per Mn above the one that is given, and has a gap in r²SCAN+U that is about 0.3 eV narrower."]}, "run_times": {"this_property": ["r²SCAN+U relaxation in a fixed cell, 6 runs (108 atoms, 36 k-points, spin-polarised): from 2.6 min (3 steps) to 6.1 min (6 steps) on 16 vCPUs, summing to 23 min.", "r²SCAN+U single point with band energies, 3 runs (108 atoms, 36 k-points, spin-polarised): from 2.2 min (bands at 16 k-points) to 2.6 min (bands at 17 k-points) on 16 vCPUs (AMD EPYC), summing to 7.2 min.", "Together these used 8.0 vCPU-hours."]}}